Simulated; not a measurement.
{"formula": "Ba2MgS3", "space_group": "Pnma", "property": "electric field gradients and quadrupole couplings", "method": {"name": "r²SCAN+rVV10", "program": "dft", "known_error": "In our tests on 74 crystals, 83 quadrupole couplings of various elements lay typically 10% from the measured ones, and within 25% four times in five, though small ones can be far off."}, "notes": ["The gradients are for atoms at rest. Vzz is the tensor's principal value of largest size. A coupling is the size of eQVzz/h, for the isotope's tabulated quadrupole moment Q (Stone, IAEA, INDC(NDS)-0833, 2021). A site's number counts its element's sites in the structure's order.", "The remaining notes are on the crystal's structure and ground state.", "The gap in r²SCAN+rVV10 is typically 20 to 30% too narrow, by our tests."], "caution": "Some of these results are doubtful; see the notes after them.", "structure": {"cell": {"a": 12.123, "b": 4.272, "c": 12.76}, "sites": [["Ba", "4c", 0.0104, 0.25, 0.1707], ["Ba", "4c", 0.1695, 0.25, 0.5146], ["Mg", "4c", 0.2532, 0.25, 0.7972], ["S", "4c", 0.1353, 0.25, 0.9476], ["S", "4c", 0.2771, 0.25, 0.2026], ["S", "4c", 0.4429, 0.25, 0.8576]], "relaxed_in": "r²SCAN+rVV10", "starting_structure": "a guess, made by putting other elements into another crystal's structure, and relaxing or resizing it with learned potentials"}, "values": {"sites": {"Ba1": {"Vzz_1e21_V_per_m2": 7.45, "asymmetry": 0.9, "isotope": "137Ba", "quadrupole_coupling_size_MHz": 42.5, "highest_NQR_line_MHz": 23.9}, "Ba2": {"Vzz_1e21_V_per_m2": 2.54, "asymmetry": 0.29, "isotope": "137Ba", "quadrupole_coupling_size_MHz": 14.5, "highest_NQR_line_MHz": 7.35}, "Mg": {"Vzz_1e21_V_per_m2": -0.64, "asymmetry": 0.7, "Vzz_axis": "at 29° to its shortest bond (to S)", "isotope": "25Mg", "quadrupole_coupling_size_MHz": 3.07, "highest_NQR_line_MHz": 0.853}, "S1": {"Vzz_1e21_V_per_m2": 1.45, "asymmetry": 0.37, "isotope": "33S", "quadrupole_coupling_size_MHz": 2.43, "highest_NQR_line_MHz": 1.24}, "S2": {"Vzz_1e21_V_per_m2": 4.78, "asymmetry": 0.45, "isotope": "33S", "quadrupole_coupling_size_MHz": 8.02, "highest_NQR_line_MHz": 4.14}, "S3": {"Vzz_1e21_V_per_m2": -2.01, "asymmetry": 0.75, "isotope": "33S", "quadrupole_coupling_size_MHz": 3.38, "highest_NQR_line_MHz": 1.84}}}, "ground_state": {"method": "r²SCAN+rVV10", "program": "dft", "energy_above_hull_meV_per_atom": 13, "magnetic_order": "none"}, "notes_on_the_results": {"notes": ["Where the asymmetry is near 1, Vzz's sign and axis say little.", "The remaining notes are on the crystal's structure and ground state.", "Another structure of this formula, one from OQMD in space group Pnma too but with its atoms arranged differently, lies 13 meV per atom below the crystal."]}, "run_times": {"this_property": ["r²SCAN+rVV10 single point with electric field gradients (24 atoms, 81 k-points): 19 s on 16 vCPUs (AMD EPYC)."]}}